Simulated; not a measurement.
{"material": "amorphous Ge₄₉In₁₉Te₃₂", "nominal_atomic_percent": {"Ge": 49.0, "In": 19.0, "Te": 32.0}, "how_its_cells_were_made": "A learned potential (a NEP) cooled 6 melts of about 100 atoms (starting temperature 1200 K) at 0.7 K/ps, under 0.3 GPa, and another, PET-MAD, annealed them. VASP, in r²SCAN+rVV10 without spin, then relaxed each glass's atoms and volume at 0 K. The melts were cooled under a load, which was chosen to bring six trial glasses near their measured densities. So fast a quench leaves more disorder than a real glass has, and the composition may really crystallise or unmix.", "cell": "Number 6 of 6. One cell's values scatter about the glass's.", "atoms_in_the_cell": {"Ge": 51, "In": 20, "Te": 33}, "structure": {"method": "A learned potential's quench, last relaxed in r²SCAN+rVV10 by our DFT code.", "cubic_cell_side_angstrom": 14.415, "positions_angstrom": {"Ge": [[7.65, 1.47, 9.74], [9.07, 6.83, 12.15], [14.24, 10.09, 5.98], [10.54, 2.85, 14.0], [13.06, 12.17, 1.64], [5.45, 0.48, 2.01], [6.4, 6.31, 3.89], [9.08, 13.15, 2.7], [3.44, 1.36, 3.17], [11.74, 1.4, 1.2], [7.17, 5.49, 6.11], [5.35, 1.73, 6.43], [10.1, 10.19, 0.37], [5.06, 4.45, 9.38], [3.97, 6.94, 4.1], [9.54, 12.66, 0.37], [10.0, 11.34, 4.07], [1.81, 8.94, 7.09], [7.98, 10.01, 4.6], [3.22, 0.81, 5.55], [7.95, 14.2, 13.64], [5.28, 4.16, 6.9], [6.02, 5.49, 14.24], [5.97, 4.61, 2.14], [6.73, 13.36, 3.42], [10.39, 12.73, 6.04], [10.27, 0.85, 3.13], [8.25, 2.13, 0.0], [5.49, 14.12, 14.05], [5.82, 11.17, 4.02], [8.41, 2.09, 4.13], [8.79, 0.03, 11.38], [0.08, 5.94, 1.26], [11.58, 10.37, 2.45], [8.37, 13.69, 7.13], [10.72, 7.43, 3.55], [7.04, 2.41, 2.12], [11.42, 12.1, 8.15], [7.07, 3.69, 10.61], [0.87, 11.43, 0.66], [1.14, 0.77, 2.49], [8.25, 7.9, 3.32], [12.48, 13.31, 12.19], [13.88, 2.51, 1.85], [6.76, 3.48, 13.01], [7.15, 0.41, 5.33], [11.79, 13.62, 0.12], [2.1, 1.81, 8.56], [8.02, 8.9, 1.08], [4.42, 12.47, 12.41], [7.2, 7.56, 13.57]], "In": [[12.8, 4.19, 3.82], [1.83, 7.36, 10.64], [13.95, 9.26, 3.21], [11.84, 8.97, 12.92], [13.91, 13.5, 3.75], [10.65, 7.01, 6.3], [11.4, 7.2, 9.08], [13.5, 13.66, 8.65], [6.13, 12.06, 7.94], [2.95, 5.19, 5.99], [0.22, 0.49, 12.16], [0.63, 11.71, 9.96], [9.3, 3.97, 5.67], [10.39, 12.49, 10.55], [2.74, 3.5, 14.05], [6.49, 7.66, 7.42], [3.32, 8.62, 2.07], [5.63, 8.98, 11.99], [11.07, 5.32, 13.11], [3.73, 12.21, 5.87]], "Te": [[10.19, 4.89, 2.86], [12.0, 7.07, 0.74], [11.85, 0.45, 5.25], [9.76, 9.1, 10.84], [1.05, 6.52, 7.7], [0.95, 8.36, 0.48], [3.37, 3.93, 2.42], [4.92, 7.13, 9.73], [13.83, 10.96, 12.5], [0.56, 12.67, 6.27], [2.79, 10.11, 9.2], [5.76, 10.31, 1.47], [2.08, 10.91, 3.29], [5.33, 0.68, 8.86], [8.37, 9.74, 7.21], [8.65, 5.61, 9.83], [3.3, 10.21, 13.05], [14.41, 3.08, 13.57], [0.13, 6.49, 3.93], [4.66, 1.87, 12.65], [4.21, 8.9, 5.9], [6.5, 11.56, 10.98], [1.38, 2.76, 5.93], [10.83, 1.73, 11.63], [2.63, 13.73, 10.89], [13.96, 1.88, 9.49], [1.8, 14.03, 0.25], [13.01, 6.51, 11.35], [12.82, 9.88, 8.28], [11.98, 4.2, 6.57], [3.62, 6.12, 13.5], [9.53, 1.58, 7.97], [2.62, 3.91, 10.17]]}}, "density": {"method": "The volume that VASP's r²SCAN+rVV10 gave after the learned potential's quench.", "known_error": "It was about 4% under the measured density in 32 chalcogenide glasses and films.", "g_per_cm3": 5.66}, "thermal_conductivity": {"method": "Calculated by the harmonic theory of Allen and Feldman, in r²SCAN+rVV10 without spin, by our plane-wave PAW DFT code. That relaxed the cell's atoms again at its volume, to 0.003 eV/Å, and found its force constants by perturbation theory, at 300 eV and Γ. They were interpolated to 4×4×4 wavevectors. The long-ranged forces of the Born charges are left out in this cell, where the filled and empty levels at that k-point, which may be a defect's, lie within 0.5 eV, and the levels there are smeared by 0.05 eV. A mode's diffusivity sums its couplings to the others by the heat flux, and we gave that sum's delta function a Gaussian's standard deviation of 0.35 meV, which is four spacings of the lower half of the modes. The modes have Bose–Einstein statistics, and the structure is frozen at every temperature. Anharmonicity, the long free paths of sound waves, any electrons' heat and a film's interfaces are left out.", "known_error": "It usually reads low, and it failed its check on changes. For about 35 chalcogenide glasses and films at room temperature, it gave a median of about 0.75 of the measured value, and 0.6 to 1.15 for eight in ten. Most bulk selenides read about 0.7, as did Ge₂Sb₂Te₅, the best-measured film, while one laboratory's films and two Te-rich glasses mostly read high. It followed the changes among bulk Ge–Ga–Se glasses, but among like tellurides it did worse than assuming none. Other temperatures are unchecked, and many such glasses soften or crystallise below 600 K.", "at_300_k_w_per_m_k": 0.183, "along_x_y_and_z_at_300_k_w_per_m_k": [0.168, 0.184, 0.198], "by_temperature_w_per_m_k": {"100 K": 0.164, "150 K": 0.175, "200 K": 0.179, "250 K": 0.182, "300 K": 0.183, "400 K": 0.184, "500 K": 0.185, "600 K": 0.185}}, "run_times": ["r²SCAN+rVV10 relaxation, perturbation theory and Allen–Feldman sums in our DFT code (104 atoms): 983 s on 16 vCPUs (AMD EPYC)."]}